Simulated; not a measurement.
{"formula": "Ba2Ag2TeSeF2", "space_group": "P4mm", "property": "dielectric response", "method": {"name": "r²SCAN perturbation theory, at 0 K", "program": "dft", "known_error": "In our tests against measurements, in r²SCAN, electronic permittivities over 5, in transition metals' compounds, were typically 16% too high (12 crystals), and static ones under 20 in those compounds were 13% off (10, mostly measured at room temperature)."}, "notes": ["The indices and the reflectance, at normal incidence, hold well below the gap and above the vibrations, and the polarisability is by Clausius and Mossotti's relation. A single permittivity is a mean over directions, and the single index and the reflectance follow from the mean electronic permittivity. The principal indices are listed lowest first, and the birefringence is their spread.", "Tensors have x along a and y in the plane of a and b, and a Born tensor is that of the atom at its site's listed position, with a row for each direction of the field. An element's sites are numbered in the structure's order.", "The listed frequencies are harmonic, at Γ and transverse, with each degenerate set given once. Stability away from Γ wasn't calculated.", "The static permittivity is for a cell that keeps its shape, so it leaves out any part from a piezoelectric strain.", "The values leave out spin–orbit coupling.", "The remaining notes are on the crystal's structure and ground state.", "r²SCAN puts Cu's and Ag's filled d levels too high, so such a compound's gap is typically 0.6 to 1.1 eV too narrow, and can close.", "With spin–orbit coupling a gap in r²SCAN is usually too narrow, so it needn't be nearer the real one than the gap without."], "caution": "Some of these results are doubtful; see the notes after them.", "values": {"static_permittivity": 13.9, "electronic_permittivity": 5.37, "ionic_permittivity": 8.48, "refractive_index": 2.32, "principal_refractive_indices": [2.12, 2.411, 2.411], "birefringence": 0.29, "reflectance_below_the_gap": 0.158, "electronic_polarisability_Å3_per_formula_unit": 27.0, "static_permittivity_tensor": [[14.2, 0, 0], [0, 14.2, 0], [0, 0, 13.3]], "electronic_permittivity_tensor": [[5.81, 0, 0], [0, 5.81, 0], [0, 0, 4.5]], "born_charges_e": [{"site": "Ag", "mean": 1.0, "tensor": [[1.11, 0, 0], [0, 1.33, 0], [0, 0, 0.56]]}, {"site": "Ba1", "mean": 3.03, "tensor": [[2.83, 0, 0], [0, 2.83, 0], [0, 0, 3.43]]}, {"site": "Ba2", "mean": 2.98, "tensor": [[2.77, 0, 0], [0, 2.77, 0], [0, 0, 3.4]]}, {"site": "Te", "mean": -2.04, "tensor": [[-2.32, 0, 0], [0, -2.32, 0], [0, 0, -1.47]]}, {"site": "Se", "mean": -2.36, "tensor": [[-2.71, 0, 0], [0, -2.71, 0], [0, 0, -1.66]]}, {"site": "F", "mean": -1.81, "tensor": [[-1.46, 0, 0], [0, -1.55, 0], [0, 0, -2.41]]}], "infrared_active_frequencies_cm-1": [40, 52, 70, 85, 95, 110, 116, 122, 144, 195, 238, 255], "permittivity_that_each_adds": [0.21, 0.16, 0.97, 0.11, 3.64, 0.45, 0.64, 0.05, 0.07, 1.34, 0.05, 0.8], "other_optical_frequencies_cm-1": [70, 201], "highest_polar_longitudinal_frequency_cm-1": 325}, "structure": {"cell": {"a": 4.449, "c": 9.616}, "sites": [["Ag", "2c", 0.5, 0, 0], ["Ba", "1a", 0, 0, 0.3269], ["Ba", "1b", 0.5, 0.5, 0.6307], ["Te", "1a", 0, 0, 0.8102], ["Se", "1b", 0.5, 0.5, 0.1773], ["F", "2c", 0.5, 0, 0.4818]], "relaxed_in": "r²SCAN", "starting_structure": "a calculated one from the Open Quantum Materials Database"}, "ground_state": {"method": "r²SCAN", "program": "dft", "energy_above_hull_meV_per_atom": 4, "magnetic_order": "none"}, "notes_on_the_results": {"notes": ["The k-mesh may be coarse for the vibrations. It wasn't refined further, since a small error in their forces would change the static permittivity by under 4%.", "Of the 8.48 that the ions add to the mean permittivity, 3.64 comes from the vibration at 95 cm⁻¹ (kinetic energy 43% Se, 28% Te and 20% Ba), 1.34 from that at 195 cm⁻¹ (89% F and 11% Ba) and 0.97 from that at 70 cm⁻¹ (55% Ba, 25% Ag and 11% Te). The lowest vibration that adds 0.1 or more is at 40 cm⁻¹ (71% Ag and 14% Te), and adds 0.21. The polar vibrations' mean frequency, weighted by what each adds and taken over inverse squares, is 95 cm⁻¹.", "The lowest optical vibration's kinetic energy is 71% Ag and 14% Te, and the highest one's 88% F."]}, "run_times": {"this_property": ["r²SCAN DFPT Γ-point phonons, permittivity and Born charges with their ground state (8 atoms, 72 k-points, 200-point k-mesh for the density and further k-points of its own for the field's response): 41 s on 16 vCPUs (AMD EPYC)."]}}